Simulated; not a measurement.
{"formula": "Cs2LiCr3F12", "space_group": "R-3m", "property": "band gap", "method": {"name": "HSE06, without phonons or spin–orbit coupling", "program": "dft", "known_error": "In our tests on 44 magnetic insulators of 3d metals, HSE06 missed the measured gap, mostly an edge of absorption, by 0.7 eV on average, and was usually too wide."}, "notes": ["Excitations within a partly filled d shell can absorb light far below this gap.", "Coordinates of k are in the reciprocal axes of the conventional cell.", "The remaining notes are on the crystal's structure and ground state.", "r²SCAN+U can choose the wrong magnetic order, or give one to a crystal that really has none."], "caution": "The crystal's structure or ground state is in some doubt; see the notes after the results.", "structure": {"cell": {"a": 7.234, "c": 17.83}, "sites": [["Cs", "6c", 0, 0, 0.3691], ["Li", "3a", 0, 0, 0], ["Cr", "9d", 0.5, 0, 0.5], ["F", "18h", 0.129, 0.871, 0.1869], ["F", "18h", 0.1342, 0.8658, 0.9356]], "relaxed_in": "r²SCAN+U (U = 1 eV on Cr)", "starting_structure": "a calculated one from the Materials Project"}, "values": {"band_gap_eV": 4.84, "gap_type": "direct", "valence_top_at": "zone-boundary point k = (0, 0, 1.5)", "conduction_bottom_at": "zone-boundary point k = (0, 0, 1.5)", "least_direct_gap_eV": 4.84, "sizes_of_the_largest_moments_within_atomic_spheres_μB": {"Cr": 2.39}}, "ground_state": {"method": "r²SCAN+U", "program": "dft", "energy_above_hull_meV_per_atom": 0, "band_gap_eV": 3.07, "magnetic_order": "ferromagnetic", "kind_of_order_is_decided_in_this_method": false}, "notes_on_the_results": {"notes": ["Both edges belong to the majority spin.", "The remaining notes are on the crystal's structure and ground state.", "The magnetic order is undecided, since the lowest states are too close to rank with confidence."]}, "run_times": {"this_property": ["HSE06 single point with band energies (18 atoms, 3×3×3 k-mesh, bands at 4 k-points, spin-polarised): 77 s on 16 vCPUs (Intel Xeon)."]}}